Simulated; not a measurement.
{"formula": "CsTl2WBr8", "space_group": "P2/m", "property": "electric field gradients and quadrupole couplings", "method": {"name": "r²SCAN+U+rVV10 (U = 3 eV on W)", "program": "dft", "known_error": "In our tests on 74 crystals, none a known magnet or with a U, 83 quadrupole couplings lay typically 10% from the measured ones, but small ones can be far off, and in four salts with nearly degenerate d orbitals Fe's Mössbauer splittings were mostly 1.6 to 3 times too large."}, "notes": ["The gradients are for atoms at rest. Vzz is the tensor's principal value of largest size. A coupling is the size of eQVzz/h, for the isotope's tabulated quadrupole moment Q (Stone, IAEA, INDC(NDS)-0833, 2021). A site's number counts its element's sites in the structure's order.", "Spin–orbit coupling is left out, which can move the gradients at and beside Tl and W. In our tests it moved some heavy elements' by next to nothing, and Bi's in Bi₂Se₃ by over half.", "We haven't compared a gradient at Tl and W with measurement, so the known error doesn't cover it.", "The gradients are those of the magnetic state, whose order, uneven filling of the orbitals or slight distortion can give a site a gradient or an asymmetry that the structure's symmetry forbids. Where it makes a site's atoms differ, the largest is given. An NQR line leaves out the hyperfine field of that order, which would split it.", "The remaining notes are on the crystal's structure and ground state.", "The magnetic orders were compared without spin–orbit coupling, which is strong on W, and can change which is lowest.", "r²SCAN+U+rVV10 can choose the wrong magnetic order, or give one to a crystal that really has none."], "caution": "Some of these results are doubtful; see the notes after them.", "structure": {"cell": {"a": 6.262, "b": 9.881, "c": 7.197, "beta": 114.21}, "sites": [["Cs", "1a", 0, 0, 0], ["Tl", "2k", 0, 0.2357, 0.5], ["W", "1b", 0, 0.5, 0], ["Br", "2m", 0.3257, 0, 0.6828], ["Br", "2n", 0.223, 0.5, 0.7797], ["Br", "4o", 0.2699, 0.3167, 0.2271]], "relaxed_in": "r²SCAN+U+rVV10 (U = 3 eV on W)", "starting_structure": "a calculated one from the Alexandria database"}, "values": {"sites": {"Cs": {"Vzz_1e21_V_per_m2": 4.68, "asymmetry": 0.28, "isotope": "133Cs", "quadrupole_coupling_size_MHz": 0.388, "highest_NQR_line_MHz": 0.083}, "Tl": {"Vzz_1e21_V_per_m2": -10.5, "asymmetry": 0.67}, "W": {"Vzz_1e21_V_per_m2": -19.0, "asymmetry": 0.19}, "Br1": {"Vzz_1e21_V_per_m2": 18.2, "asymmetry": 0.52, "Vzz_axis": "along b", "isotope": "79Br", "quadrupole_coupling_size_MHz": 136, "highest_NQR_line_MHz": 70.8}, "Br2": {"Vzz_1e21_V_per_m2": 17.4, "asymmetry": 0.53, "Vzz_axis": "towards a neighbouring W", "isotope": "79Br", "quadrupole_coupling_size_MHz": 130, "highest_NQR_line_MHz": 67.8}, "Br3": {"Vzz_1e21_V_per_m2": 24.0, "asymmetry": 0.89, "Vzz_axis": "towards a neighbouring W", "isotope": "79Br", "quadrupole_coupling_size_MHz": 179, "highest_NQR_line_MHz": 101}}}, "ground_state": {"method": "r²SCAN+U+rVV10", "program": "dft", "energy_above_hull_meV_per_atom": 103, "magnetic_order": "antiferromagnetic"}, "notes_on_the_results": {"notes": ["By Löwdin's projections, Br1's p orbital along the axis of Vzz holds 1.67 electrons, and the two across it 1.84 each on average; Br2's p orbital along the axis of Vzz holds 1.65 electrons, and the two across it 1.79 each on average; Br3's p orbital along the axis of Vzz holds 1.63 electrons, and the two across it 1.83 each on average. These counts move charge from anions to cations, so they compare only between sites with like neighbours, and to about 0.03 electron. In our tests an imbalance of under 0.2 electron followed the gradient poorly.", "At Cs, Tl and W, a coarser mesh of k-points may change the gradient by up to a quarter, or by 0.04 × 10²¹ V/m² where it is small.", "Where the asymmetry is near 1, Vzz's sign and axis say little.", "The remaining notes are on the crystal's structure and ground state.", "The electrons with a U may settle in several states, and this is the lowest that a search found in this cell.", "The crystal comes out as a metal with its U, which suits insulators: a U favours moments, and an order of charges or orbitals that would open a gap can be missed."]}, "run_times": {"this_property": ["r²SCAN+U+rVV10 single point with electric field gradients, 2 runs (24 atoms, spin-polarised): 43 s (128 k-points) and 2.8 min (270 k-points) on 16 vCPUs.", "r²SCAN+U+rVV10 single point (24 atoms, 120 k-points, spin-polarised): 2.2 min on 16 vCPUs (Intel Xeon).", "Together these used 91 vCPU-minutes."]}}